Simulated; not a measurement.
{"formula": "Tl4Y3BiTe8", "space_group": "R-3m", "property": "electric field gradients and quadrupole couplings", "method": {"name": "r²SCAN+rVV10", "program": "dft", "known_error": "In our tests on 74 crystals, 83 quadrupole couplings of various elements lay typically 10% from the measured ones, and within 25% four times in five, though small ones can be far off."}, "notes": ["The gradients are for atoms at rest. Vzz is the tensor's principal value of largest size. A coupling is the size of eQVzz/h, for the isotope's tabulated quadrupole moment Q (Stone, IAEA, INDC(NDS)-0833, 2021, and for Bi arXiv:2503.19488). A site's number counts its element's sites in the structure's order. The gradients are calculated with harder PAW data than usual, which can change the gradients at elements other than Bi by about a tenth.", "Spin–orbit coupling is left out, which can move the gradients at and beside Tl, Bi and Te. In our tests it moved some heavy elements' by next to nothing, and Bi's in Bi₂Se₃ by over half.", "The remaining notes are on the crystal's structure and ground state.", "Without spin–orbit coupling, the gap in r²SCAN+rVV10 of a compound of Pb, Bi or Po can be far wider than the real one, as it is in PbTe and Bi₂Te₃.", "With spin–orbit coupling a gap in r²SCAN+rVV10 is usually too narrow, so it needn't be nearer the real one than the gap without."], "structure": {"cell": {"a": 8.891, "c": 24.111}, "sites": [["Tl", "3a", 0, 0, 0], ["Tl", "9e", 0.5, 0, 0], ["Y", "9d", 0.5, 0, 0.5], ["Bi", "3b", 0, 0, 0.5], ["Te", "6c", 0, 0, 0.2386], ["Te", "18h", 0.1644, 0.8356, 0.0941]], "relaxed_in": "r²SCAN+rVV10", "starting_structure": "a calculated one from the Alexandria database"}, "values": {"sites": {"Tl1": {"Vzz_1e21_V_per_m2": -3.48, "asymmetry": 0.0}, "Tl2": {"Vzz_1e21_V_per_m2": -3.15, "asymmetry": 0.28}, "Y": {"Vzz_1e21_V_per_m2": 0.192, "asymmetry": 0.21}, "Bi": {"Vzz_1e21_V_per_m2": -8.74, "asymmetry": 0.0, "Vzz_axis": "along c", "isotope": "209Bi", "quadrupole_coupling_size_MHz": 89.2, "highest_NQR_line_MHz": 14.9}, "Te1": {"Vzz_1e21_V_per_m2": 2.59, "asymmetry": 0.0}, "Te2": {"Vzz_1e21_V_per_m2": 21.9, "asymmetry": 0.12}}}, "ground_state": {"method": "r²SCAN+rVV10", "program": "dft", "energy_above_hull_meV_per_atom": 5, "magnetic_order": "none"}, "notes_on_the_results": {"notes": ["By Löwdin's projections, Bi's p orbital along the axis of Vzz holds 0.85 electrons, and the two across it 0.82 each on average. These counts move charge from anions to cations, so they compare only between sites with like neighbours, and to about 0.03 electron. In our tests an imbalance of under 0.2 electron followed the gradient poorly.", "The remaining notes are on the crystal's structure and ground state.", "Spin–orbit coupling takes the ground state's density of states at the Fermi level from 0.00 to 0.02 per eV per atom."]}, "run_times": {"this_property": ["r²SCAN+rVV10 single point with electric field gradients (16 atoms, 108 k-points, 800 eV cutoff): 2.3 min on 16 vCPUs (Intel Xeon).", "r²SCAN+rVV10 single point (16 atoms, 108 k-points): 15 s on 16 vCPUs (Intel Xeon).", "Together these used 41 vCPU-minutes."]}}